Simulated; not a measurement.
{"formula": "ScZrCo10", "space_group": "Pmmm", "property": "Bader charges", "method": {"name": "r²SCAN, with Bader's analysis of the density", "program": "our DFT code", "known_error": "In our tests on over 100 crystals, our DFT code's and VASP's mean charges of an element differed by 0.01 e in the median, and by about 0.3 e at most, in perchlorates, where our DFT code's match a calculation with all the electrons."}, "notes": ["Sites are numbered by element in the order of the structure's list, and are given only where an element's atoms differ by 0.05 e or more.", "A Bader charge is not an oxidation state: in a salt it's usually smaller, and in an alloy it also counts how the atoms share the space.", "Our own script averages the atoms' charges, and gives any maximum of the density on a bond between two like atoms of a non-metal or metalloid to those atoms.", "Electrons between the atoms, as in an electride, count as an atom's unless the density has a maximum there.", "The remaining notes are on the crystal's structure and ground state.", "r²SCAN puts the magnetic metals Cr, Fe and Co too low in energy beside many of their compounds, so one that has been made can seem unstable, most of all where that element is among its competing phases.", "r²SCAN can give a metal moments that are too large, or that the real one lacks, and can choose the wrong order."], "structure": {"cell": {"a": 3.947, "b": 4.778, "c": 8.233}, "sites": [["Sc", "1a", 0, 0, 0], ["Zr", "1g", 0, 0.5, 0.5], ["Co", "1d", 0.5, 0, 0.5], ["Co", "1f", 0.5, 0.5, 0], ["Co", "2q", 0, 0, 0.3328], ["Co", "2r", 0, 0.5, 0.162], ["Co", "4v", 0.5, 0.2495, 0.2501]], "relaxed_in": "r²SCAN", "starting_structure": "a calculated one from the Alexandria database"}, "values": {"mean_charges_e": {"Sc": 1.6, "Zr": 1.67, "Co": -0.33}, "charges_of_unlike_sites_e": {"Co1": -0.27, "Co2": -0.29, "Co3": -0.41, "Co4": -0.37, "Co5": -0.28}, "mean_basin_volumes_Å3": {"Sc": 10.8, "Zr": 13.9, "Co": 13.1}}, "ground_state": {"method": "r²SCAN", "program": "our DFT code", "energy_above_hull_meV_per_atom": 59, "magnetic_order": "ferromagnetic"}, "run_times": {"this_property": ["Our DFT code, r²SCAN single point with Bader charges (12 atoms, 576 k-points, spin-polarised): 76 s on 16 vCPUs (Intel Xeon)."]}}